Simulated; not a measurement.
{"formula": "Cs3LiCo2Br8", "space_group": "P-3m1", "property": "effective masses", "method": {"name": "r²SCAN+U+rVV10 without spin–orbit coupling or phonons, as the bare bands' conductivity masses, averaged over each edge's carriers at 300 K", "program": "The DFT code and BoltzTraP2 26.3.1"}, "notes": ["A carrier's mass is the harmonic mean over directions.", "The distance to the next band is the least at one k-point, among the states within 0.1 eV of the edge.", "The masses are averaged over magnetic domains.", "The moments are held in their order, which a real crystal may have lost at 300 K. Another order, even of nearly the same energy, can halve or double a heavy mass.", "Values are capped at 50 mₑ. A heavier mass is only rough, and the interpolation's noise can make it far too light.", "These masses can depend strongly on the U, and with the same U two codes differed by a quarter in one of our tests. Real carriers in such a crystal may hop as small polarons, which are left out.", "The remaining notes are on the crystal's structure and ground state.", "In our tests on five chlorides and bromides, the gap in r²SCAN with a U was up to 1.5 eV too narrow.", "r²SCAN+U+rVV10 can choose the wrong magnetic order, or give one to a crystal that really has none."], "caution": "Some of these results are doubtful; see the notes after them.", "values": {"electron_mass_mₑ": 22, "electron_masses_by_direction_mₑ": {"in the ab plane": "over 50", "along c": 9.0}, "electron_density_of_states_mass_mₑ": 9.4, "effective_density_of_conduction_states_at_300_K_per_cm3": 7.3e+20, "distance_to_the_next_conduction_band_of_its_spin_eV": 0.05, "hole_mass_mₑ": 11, "hole_masses_by_direction_mₑ": {"in the ab plane": 8.6, "along c": 22}, "hole_density_of_states_mass_mₑ": 7.1, "effective_density_of_valence_states_at_300_K_per_cm3": 4.8e+20, "distance_to_the_next_valence_band_of_its_spin_eV": 0.01}, "structure": {"cell": {"a": 7.52, "c": 9.782}, "sites": [["Cs", "1a", 0, 0, 0], ["Cs", "2d", "1/3", "2/3", 0.3682], ["Li", "1b", 0, 0, 0.5], ["Co", "2d", "1/3", "2/3", 0.7745], ["Br", "2d", "1/3", "2/3", 1.0161], ["Br", "6i", 0.1623, 0.8377, 0.6779]], "relaxed_in": "r²SCAN+U+rVV10 (U = 2.3 eV on Co)", "starting_structure": "a calculated one from the Alexandria database"}, "ground_state": {"method": "r²SCAN+U+rVV10", "program": "dft", "energy_above_hull_meV_per_atom": 30, "magnetic_order": "antiferromagnetic"}, "notes_on_the_results": {"notes": ["Electrons: 78 mₑ in the ab plane and 8.98 along c, with a harmonic mean of 21.9. Their density-of-states mass, with all bands and valleys, is 9.44 mₑ. At the edge's own wavevector, the next band of its spin lies 0.06 eV higher. Among the states within 0.1 eV of the edge, that vertical distance falls to about 0.05 eV.", "The magnetic cell is twice as large as the crystal's primitive cell. That folds the bands, so the next band can be the same one, brought from another wavevector."], "on_the_method": {"known_error": "We have no test on magnets or on bands as narrow as its electrons' and holes', whose masses depend strongly on the functional and the U, and whose real carriers often hop as small polarons."}}, "run_times": {"this_property": ["r²SCAN+U+rVV10 single point with band energies, 8 runs (28 atoms, 72 k-points, spin-polarised): from 48 s (bands at 1 k-point) to 3.6 min (bands at 25 k-points) on 16 vCPUs, summing to 20 min.", "BoltzTraP2, band interpolation and Boltzmann transport (28 atoms, 38 bands, 227 irreducible k-points): 6 s on 4 vCPUs (Intel Xeon).", "Together these used 5.4 vCPU-hours."]}}